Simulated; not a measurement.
{"material": "amorphous La₄₆Nb₄₀Al₁₄ oxide", "family": "amorphous high-κ oxides", "design": {"base": "La", "second": "Nb", "second_percent": 40, "third": "Al", "third_percent": 14, "fourth": null, "fourth_percent": 0, "nitrogen": 0}, "nominal_atomic_percent": {"Al": 4.83, "La": 15.86, "Nb": 13.79, "O": 65.52}, "method": "One cell of this glass, which learned potentials quenched from the melt and DFT then relaxed. One cell's values scatter about the glass's. Springs kept the hot anions from pairing. So fast a quench leaves more disorder than a real glass has, and the composition may really crystallise or unmix. VASP then calculated the cells in r²SCAN+rVV10 at one k-point, without spin. A cell counts as relaxed if no force is over 0.15 eV/Å. A learned potential proposes how the ions follow a strain or a field, and directions in which it slides are pinned. That can leave one cell's modulus a fifth too high. The moduli are Voigt's averages, an upper bound. Neighbours are counted within 1.32 times the cation's usual distance to its three nearest anions, and their means are over the cations. The mean bond length averages each kind of bond's median. The formation energy is from the elements' crystals and molecules, whose runs had their own cutoff and k-meshes, with no correction. The electrons' responses are plain r²SCAN's. The spectrum is of independent electrons on a finer mesh, with the empty bands raised by HSE06's shift. Tauc's line is fitted where α is 30,000 to 200,000 per cm, and no gap is given where it ends well below the cells' lowest transitions. The index is at 633 nm, from ε∞ in a finite field, with that spectrum's dispersion.", "check_against_measurements": {"summary": "Against measurements on dense films and bulk glasses of oxides and oxynitrides, this method's mean error, and its root-mean-square error in a change, were: density 1% low and 5% (45 cases); Young's modulus 18% low and 21% (29 cases); index 1% high and 3% (34 cases); dielectric constant κ 3% low and 37% (76 cases); Tauc gap 13% low and 23% (31 cases, and 1 with no value). Over amorphous materials of all sorts, they were 1% high and 2% for 50 bond lengths, and 1% high and 13% for 53 coordination numbers. No formation energy or thermal conductivity was compared.", "properties": {"density": {"bar": "met", "least_change_taken_as_resolved": "12%"}, "Young's modulus": {"bar": "missed, with an error in a change of 21% (23% among films), against a bar of 11% and 64% for predicting no change", "least_change_taken_as_resolved": "26%"}, "refractive index": {"bar": "missed, with an error in a change of 4.1% among films, against a bar of 3.5% and 19% for predicting no change", "least_change_taken_as_resolved": "7%"}, "dielectric constant κ": {"bar": "missed, with an error in a change of 37% (45% among films), against a bar of 15% and 90% for predicting no change", "least_change_taken_as_resolved": "57%"}, "Tauc gap": {"bar": "missed, with an error in a change of 23%, against a bar of 9% and 39% for predicting no change", "least_change_taken_as_resolved": "26%"}, "mean bond length": {"bar": "missed, with an error in a change of 2.7% among films, against a bar of 2% and 22% for predicting no change", "least_change_taken_as_resolved": "4%"}, "mean coordination number": {"bar": "missed, with an error in a change of 13% (15% among films), against a bar of 10% and 69% for predicting no change", "least_change_taken_as_resolved": "17%"}}}, "known_limit": "In the comparison with measurements, five of nine films with much La or Zr had a calculated κ of 1.6 to 1.8 times the measured one, though two of LaLuO₃ had a third too little. So a rise in κ that comes from adding either may not be real.", "atoms_in_the_cell": {"Al": 5, "La": 15, "Nb": 14, "O": 65}, "density_g_per_cm3": 5.278, "youngs_modulus_gpa": 75.097, "mean_coordination": 6.176, "mean_bond_length_angstrom": 2.233, "formation_energy_ev_per_atom": -3.323, "bulk_modulus_gpa": 65.61, "shear_modulus_gpa": 28.68, "failures": [], "structure_from_the_learned_potential": {"cubic_cell_side_angstrom": 11.339, "positions_angstrom": {"Al": [[9.888, 1.506, 10.032], [5.955, 9.553, 10.005], [8.177, 6.149, 2.388], [8.302, 10.722, 10.274], [9.111, 3.536, 7.835]], "La": [[7.744, 7.314, 8.238], [6.999, 0.728, 7.424], [0.99, 10.796, 4.761], [11.037, 5.966, 8.526], [3.566, 2.983, 5.184], [6.494, 8.953, 2.06], [1.379, 2.512, 8.491], [10.927, 9.962, 8.283], [2.642, 8.94, 1.566], [7.054, 4.448, 5.63], [5.231, 3.736, 8.767], [6.857, 1.41, 1.149], [0.725, 5.841, 2.377], [1.004, 1.484, 1.238], [4.571, 9.643, 5.346]], "Nb": [[3.744, 0.682, 2.915], [1.42, 7.403, 5.453], [5.489, 6.495, 11.238], [3.182, 9.886, 8.266], [2.484, 5.058, 10.988], [3.798, 6.33, 7.578], [9.652, 8.123, 4.697], [10.803, 9.736, 0.942], [8.8, 0.248, 3.831], [4.015, 6.417, 3.979], [8.265, 4.32, 10.403], [10.836, 2.367, 5.805], [3.943, 0.95, 10.25], [9.386, 3.616, 2.725]], "O": [[0.126, 8.278, 1.927], [4.177, 8.31, 7.98], [11.195, 0.803, 6.86], [6.629, 5.269, 10.005], [7.278, 10.009, 8.908], [3.139, 6.63, 2.381], [2.107, 8.62, 4.157], [10.888, 3.702, 7.333], [2.012, 5.776, 4.511], [4.356, 10.28, 9.967], [3.929, 6.008, 9.468], [7.718, 0.031, 5.27], [5.392, 7.681, 3.844], [9.735, 5.446, 1.953], [10.54, 1.119, 4.318], [1.67, 9.281, 9.065], [8.279, 2.043, 3.11], [7.95, 3.636, 0.748], [1.938, 10.976, 2.642], [9.259, 0.29, 8.875], [3.55, 0.738, 0.711], [4.543, 10.15, 2.749], [5.635, 5.922, 7.221], [6.806, 10.311, 0.034], [1.717, 6.623, 0.152], [4.857, 4.804, 4.347], [11.334, 8.747, 5.958], [1.366, 2.587, 5.81], [3.308, 2.768, 10.011], [10.547, 2.881, 1.552], [9.781, 3.235, 9.58], [8.377, 7.897, 5.935], [11.012, 6.754, 4.54], [0.273, 1.361, 10.234], [7.787, 4.837, 3.487], [1.031, 10.256, 0.21], [1.688, 6.794, 7.27], [7.696, 10.88, 2.514], [3.573, 0.453, 4.793], [8.699, 5.244, 7.488], [7.533, 3.19, 8.784], [2.45, 9.971, 6.524], [10.42, 3.745, 4.252], [1.717, 4.057, 0.974], [9.872, 9.929, 4.221], [3.604, 7.283, 5.724], [8.53, 7.712, 3.144], [6.916, 6.559, 1.204], [9.591, 9.584, 10.807], [10.433, 11.212, 1.946], [4.708, 8.025, 0.644], [5.092, 10.805, 7.173], [3.352, 4.494, 7.249], [4.394, 5.03, 0.347], [8.788, 2.564, 6.383], [2.824, 0.551, 8.709], [9.952, 7.951, 8.386], [8.672, 0.94, 11.168], [6.164, 7.811, 9.922], [5.308, 1.674, 2.869], [2.581, 2.194, 3.02], [5.652, 2.802, 6.569], [1.375, 4.646, 9.505], [5.685, 1.468, 9.954], [9.289, 5.815, 10.28]]}}, "structure_relaxed_by_dft": {"cubic_cell_side_angstrom": 11.278, "positions_angstrom": {"Al": [[9.811, 1.539, 10.01], [5.889, 9.485, 9.966], [8.173, 6.13, 2.347], [8.213, 10.694, 10.232], [9.072, 3.528, 7.793]], "La": [[7.708, 7.295, 8.202], [6.942, 0.742, 7.395], [0.994, 10.764, 4.735], [10.988, 5.968, 8.514], [3.577, 2.963, 5.146], [6.458, 8.882, 2.044], [1.376, 2.5, 8.399], [10.875, 9.997, 8.312], [2.619, 8.884, 1.52], [7.03, 4.422, 5.593], [5.198, 3.716, 8.732], [6.763, 1.409, 1.179], [0.739, 5.808, 2.406], [0.985, 1.482, 1.213], [4.548, 9.584, 5.272]], "Nb": [[3.712, 0.684, 2.898], [1.45, 7.429, 5.452], [5.444, 6.434, 11.183], [3.178, 9.802, 8.211], [2.467, 5.001, 10.947], [3.775, 6.282, 7.545], [9.619, 8.07, 4.671], [10.709, 9.677, 0.954], [8.738, 0.244, 3.818], [3.989, 6.369, 3.951], [8.233, 4.326, 10.361], [10.791, 2.398, 5.732], [3.915, 0.933, 10.179], [9.343, 3.579, 2.65]], "O": [[0.125, 8.223, 1.936], [4.189, 8.221, 8.004], [11.146, 0.813, 6.809], [6.585, 5.241, 9.944], [7.202, 9.968, 8.864], [3.146, 6.571, 2.335], [2.161, 8.555, 4.08], [10.836, 3.706, 7.273], [2.057, 5.752, 4.507], [4.289, 10.201, 9.954], [3.922, 5.955, 9.447], [7.646, 11.277, 5.258], [5.375, 7.648, 3.827], [9.708, 5.402, 1.887], [10.482, 1.123, 4.282], [1.667, 9.209, 9.032], [8.214, 2.041, 3.111], [7.859, 3.623, 0.759], [1.916, 10.932, 2.602], [9.152, 0.351, 8.828], [3.635, 0.771, 0.74], [4.535, 10.113, 2.734], [5.614, 5.855, 7.167], [6.73, 10.279, 0.042], [1.723, 6.59, 0.142], [4.867, 4.767, 4.288], [0.002, 8.717, 5.917], [1.385, 2.589, 5.782], [3.269, 2.747, 9.987], [10.411, 2.816, 1.404], [9.756, 3.263, 9.537], [8.31, 7.814, 5.874], [10.992, 6.707, 4.56], [0.256, 1.311, 10.132], [7.802, 4.826, 3.46], [0.988, 10.208, 0.202], [1.703, 6.738, 7.246], [7.648, 10.815, 2.494], [3.456, 0.42, 4.782], [8.67, 5.241, 7.488], [7.513, 3.166, 8.728], [2.411, 9.753, 6.466], [10.475, 3.72, 4.131], [1.664, 4.017, 1.0], [9.814, 9.886, 4.217], [3.614, 7.259, 5.718], [8.54, 7.696, 3.071], [6.882, 6.51, 1.194], [9.501, 9.554, 10.75], [10.347, 11.16, 1.959], [4.676, 7.988, 0.626], [5.005, 10.711, 7.163], [3.324, 4.426, 7.242], [4.381, 4.939, 0.358], [8.763, 2.587, 6.309], [2.796, 0.533, 8.63], [9.916, 7.962, 8.329], [8.592, 0.964, 11.134], [6.149, 7.756, 9.89], [5.276, 1.685, 2.982], [2.548, 2.199, 2.995], [5.623, 2.765, 6.531], [1.36, 4.607, 9.464], [5.654, 1.435, 9.838], [9.223, 5.842, 10.263]]}}, "run_times": ["melt and quench on the learned potential PET-MAD-S 1.6 (with VASP's single points, to correct its pressure), 6 runs (98 to 99 atoms): 4,932 to 5,640 s each on 4 vCPUs (Intel Xeon).", "r²SCAN+rVV10 relaxation in VASP, 6 runs (98 to 99 atoms): 513 to 909 s each on 16 vCPUs (AMD EPYC, Intel Xeon).", "r²SCAN response to a field in VASP, 4 runs (98 to 99 atoms): 1,427 to 2,957 s each on 16 vCPUs (AMD EPYC, Intel Xeon).", "r²SCAN+rVV10 force constants in VASP, 4 runs (98 to 99 atoms): 659 to 1,120 s each on 16 vCPUs (AMD EPYC, Intel Xeon).", "r²SCAN+rVV10 elastic constants in VASP, 6 runs (98 to 99 atoms): 807 to 1,818 s each on 16 vCPUs (AMD EPYC, Intel Xeon).", "HSE06 levels in VASP, 4 runs (98 to 99 atoms): 313 to 616 s each on 16 vCPUs (AMD EPYC).", "r²SCAN optical spectrum in VASP, 4 runs (98 to 99 atoms): 847 to 1,401 s each on 16 vCPUs (AMD EPYC, Intel Xeon)."]}